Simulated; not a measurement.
{"formula": "La2Be2O5", "space_group": "C2/c", "property": "dielectric response", "method": {"name": "r²SCAN perturbation theory, at 0 K", "program": "dft", "known_error": "In our tests against measurements, in r²SCAN, electronic permittivities of main-group and closed-shell compounds were typically 4% too high (65 crystals), and static ones from 20 to 40 were 16% off (20, mostly measured at room temperature)."}, "notes": ["The indices and the reflectance, at normal incidence, hold well below the gap and above the vibrations, and the polarisability is by Clausius and Mossotti's relation. A single permittivity is a mean over directions, and the single index and the reflectance follow from the mean electronic permittivity. The principal indices are listed lowest first, and the birefringence is their spread.", "Tensors have x along a and y in the plane of a and b, and a Born tensor is that of the atom at its site's listed position, with a row for each direction of the field. An element's sites are numbered in the structure's order.", "The listed frequencies are harmonic, at Γ and transverse, with each degenerate set given once. Stability away from Γ wasn't calculated.", "The remaining notes are on the crystal's structure and ground state.", "The gap in r²SCAN is typically 20 to 30% too narrow, by our tests."], "structure": {"cell": {"a": 7.533, "b": 7.35, "c": 7.432, "beta": 91.55}, "sites": [["La", "8f", 0.2369, 0.4646, 0.6957], ["Be", "8f", 0.0306, 0.2175, 0.9696], ["O", "4a", 0, 0, 0], ["O", "4c", 0.25, 0.25, 0], ["O", "4e", 0, 0.7492, 0.25], ["O", "8f", 0.0982, 0.3434, 0.4167]], "relaxed_in": "r²SCAN", "starting_structure": "a calculated one from the Materials Project"}, "values": {"static_permittivity": 36.8, "electronic_permittivity": 4.22, "ionic_permittivity": 32.6, "refractive_index": 2.06, "principal_refractive_indices": [2.017, 2.053, 2.096], "birefringence": 0.079, "reflectance_below_the_gap": 0.119, "electronic_polarisability_Å3_per_formula_unit": 12.7, "static_permittivity_tensor": [[50.3, 0, 12.0], [0, 32.3, 0], [12.0, 0, 27.9]], "electronic_permittivity_tensor": [[4.17, 0, -0.15], [0, 4.21, 0], [-0.15, 0, 4.29]], "born_charges_e": [{"site": "La", "mean": 4.19, "tensor": [[4.04, 0.3, -0.35], [0.15, 4.13, 0.11], [-0.35, 0.19, 4.4]]}, {"site": "Be", "mean": 1.83, "tensor": [[1.9, -0.11, -0.12], [-0.15, 1.88, -0.06], [-0.08, 0.05, 1.72]]}, {"site": "O1", "mean": -2.4, "tensor": [[-2.57, 0, 0.53], [-0.11, -2.52, 0.04], [0.4, 0.03, -2.1]]}, {"site": "O2", "mean": -2.39, "tensor": [[-2.41, -0.07, -0.12], [0.04, -2.48, -0.18], [-0.11, -0.19, -2.29]]}, {"site": "O3", "mean": -2.42, "tensor": [[-2.54, 0, 0.1], [0, -2.27, 0], [0.1, 0, -2.44]]}, {"site": "O4", "mean": -2.42, "tensor": [[-2.18, -0.24, 0.22], [-0.23, -2.37, 0.18], [0.23, 0.27, -2.71]]}], "infrared_active_frequencies_cm-1": [56, 66, 106, 124, 160, 164, 200, 201, 226, 249, 276, 282, 339, 355, 381, 427, 440, 503, 512, 526, 528, 567, 607, 637, 642, 686, 740, 806, 813, 830], "permittivity_that_each_adds": [13.8, 2.38, 4.33, 0.7, 0.0, 3.94, 0.84, 0.64, 0.37, 0.79, 2.26, 0.66, 0.08, 0.0, 0.0, 0.02, 0.0, 0.1, 0.08, 0.0, 0.07, 0.06, 0.48, 0.23, 0.0, 0.21, 0.2, 0.2, 0.1, 0.03], "other_optical_frequencies_cm-1": [87, 87, 92, 153, 156, 215, 269, 327, 329, 360, 371, 400, 458, 491, 589, 672, 697, 730, 730, 829, 831], "highest_polar_longitudinal_frequency_cm-1": 909}, "measured": ["Measured: static permittivity 25."], "ground_state": {"method": "r²SCAN", "program": "dft", "energy_above_hull_meV_per_atom": 10, "magnetic_order": "none"}, "notes_on_the_results": {"notes": ["Of the 32.6 that the ions add to the mean permittivity, 13.8 comes from the vibration at 56 cm⁻¹ (kinetic energy 86% O), 4.33 from that at 106 cm⁻¹ (59% La and 39% O) and 3.94 from that at 164 cm⁻¹ (67% O and 26% La). The polar vibrations' mean frequency, weighted by what each adds and taken over inverse squares, is 76 cm⁻¹.", "The lowest optical vibration's kinetic energy is 86% O, and the highest one's 86% Be and 13% O.", "The structure's symmetry forbids piezoelectricity."]}, "run_times": {"this_property": ["r²SCAN DFPT Γ-point phonons, permittivity and Born charges with their ground state (18 atoms, 45 k-points, further k-points of its own for the field's response): 27 s on 16 vCPUs (AMD EPYC)."]}}